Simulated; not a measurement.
{"formula": "SiP2O7", "space_group": "Pa-3", "property": "Bader charges", "method": {"name": "r²SCAN, with Bader's analysis of the density", "program": "our DFT code", "known_error": "In our tests on over 100 crystals, our DFT code's and VASP's mean charges of an element differed by 0.01 e in the median, and by about 0.3 e at most, in perchlorates, where our DFT code's match a calculation with all the electrons."}, "notes": ["A Bader charge is not an oxidation state: in a salt it's usually smaller, and in an alloy it also counts how the atoms share the space.", "Our own script averages the atoms' charges, and gives any maximum of the density on a bond between two like atoms of a non-metal or metalloid to those atoms.", "The remaining notes are on the crystal's structure and ground state.", "A real form can lie above another if it is made at high pressure or temperature. DFT can also misrank two forms, as r²SCAN puts rutile above anatase, and hcp Co above bcc.", "The gap in r²SCAN is typically 20 to 30% too narrow, by our tests."], "values": {"mean_charges_e": {"Si": 3.42, "P": 3.96, "O": -1.62}, "mean_basin_volumes_Å3": {"Si": 2.4, "P": 2.6, "O": 15.0}}, "structure": {"cell": {"a": 7.66}, "sites": [["Si", "4a", 0, 0, 0], ["P", "8c", 0.3805, 0.3805, 0.3805], ["O", "4b", 0.5, 0.5, 0.5], ["O", "24d", 0.0612, 0.6943, 0.3971]], "relaxed_in": "r²SCAN", "starting_structure": "a calculated one from the Materials Project"}, "ground_state": {"method": "r²SCAN", "program": "our DFT code", "energy_above_hull_meV_per_atom": 39, "magnetic_order": "none"}, "notes_on_the_results": {"notes": ["The remaining notes are on the crystal's structure and ground state.", "The crystal lies 39 meV per atom above another structure of this formula, a measured one (COD 8103663) in space group P2_1/c."]}, "run_times": {"this_property": ["Our DFT code, r²SCAN single point with Bader charges (40 atoms, 5×5×5 k-mesh): 14 s on 16 vCPUs (Intel Xeon)."]}}